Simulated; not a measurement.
{"formula": "Cs2MgCdAs2", "space_group": "P-4m2", "property": "refractive index and optical absorption", "method": {"name": "r²SCAN+rVV10 by independent particles, moved to HSE06's gap, without excitons, local fields, phonons or spin–orbit coupling", "program": "dft", "known_error": "In our tests on 54 crystals with direct gaps over 1.2 eV, it missed the refractive index measured below the gap by 3% on average, while Abbe numbers were about a quarter too high, and absorption near the edge was often only half the measured."}, "notes": ["The onsets share the error of HSE06's gap. In our tests on 150 semiconductors to which it gave 1 to 4 eV, HSE06 missed the measured gap by 0.3 eV on average, and was up to about 1 eV too narrow in ionic ones."], "caution": "Some of these results are doubtful; see the notes after them.", "structure": {"cell": {"a": 4.613, "c": 8.592}, "sites": [["Cs", "2g", 0, 0.5, 0.3577], ["Mg", "1a", 0, 0, 0], ["Cd", "1b", 0.5, 0.5, 0], ["As", "2g", 0, 0.5, 0.823]], "relaxed_in": "r²SCAN+rVV10", "starting_structure": "a calculated one from the Open Quantum Materials Database"}, "values": {"refractive_index_at_long_wavelengths": 2.75, "electronic_permittivity": 7.58, "refractive_index_at_589_nm": 3.18, "refractive_index_at_589_nm_by_polarisation": {"across c": 3.25, "along c": 3.05}, "birefringence_at_long_wavelengths": 0.145, "birefringence_at_589_nm": 0.197, "abbe_number": null, "onset_of_direct_absorption_at_1_per_μm_eV": 1.42, "onset_above_band_gap_eV": 0.15, "onset_of_direct_absorption_at_10_per_μm_eV": 2.67, "direct_absorption_at_589_nm_per_μm": 4.9, "efficiency_of_an_ideal_solar_cell_0.5_μm_thick_by_direct_absorption_percent": 26.3}, "ground_state": {"method": "r²SCAN+rVV10", "program": "dft", "energy_above_hull_meV_per_atom": 0, "magnetic_order": "none"}, "notes_on_the_results": {"notes": ["Every transition is moved up by 0.31 eV, which makes the least direct gap 1.35 eV, as in HSE06. The band gap in HSE06 is 1.28 eV, and without phonons nothing is absorbed between the two.", "The transition across r²SCAN+rVV10's least direct gap, at Γ, is allowed: its Kane energy 2|p|²/m is 1.38 eV, as a mean over polarisations (2.1 across c and 0.00 along c). That is summed over the 2 transitions within about 0.03 eV of the lowest.", "Some polarisation reaches 1 per μm at 1.38 eV, and at 2.04 eV all of them do, a spread of 0.65 eV. By axis, it is first reached at 1.38 eV across c and 2.04 eV along c.", "Up to 8 eV, the mean ε₂, smoothed by 0.1 eV, has a peak of 14 at 4.3 eV.", "Light of 589 nm lies above the direct gap, so the index there is the real part of a complex one, which we haven't tested and which can change fast with the wavelength. The mean index rises by 0.2522 from 656 to 486 nm, for an Abbe number of 8.7, which doesn't count, since the crystal absorbs at or near those wavelengths.", "Sunlight (AM1.5G) offers 36.4 mA/cm² above the band gap of 1.28 eV, of which a film 500 nm thick on a mirror, with no reflection at its front, absorbs 29.3 by direct transitions. With only the radiative loss of a perfect absorber with that gap, a film's efficiency would be 26.3%.", "Spin–orbit coupling, which is left out, narrows the band gap by 0.09 eV, and may move the onsets by as much.", "The remaining notes are on the crystal's structure and ground state.", "At its size, the gap in r²SCAN+rVV10 is typically 20 to 40% too narrow, by our tests, and can be under half the real one."]}, "run_times": {"this_property": ["HSE06 single point (6 atoms, 72 k-points): 16 s on 16 vCPUs (Intel Xeon).", "r²SCAN+rVV10 single point with independent-particle optics (6 atoms, 192 k-points, 48-point k-mesh for the optics, 72 bands, k·p interpolation between the k-points): 65 s on 4 vCPUs (Intel Xeon).", "r²SCAN+rVV10 single point with independent-particle optics (6 atoms, 192 k-points, 1 k-point for the optics, 11 empty bands): 33 s on 4 vCPUs (Intel Xeon).", "Together these used 11 vCPU-minutes."]}}